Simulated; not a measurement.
{"formula": "Ti2Co3Ge2", "space_group": "R3m", "property": "optical response and colour of a metal", "method": {"name": "r²SCAN", "program": "dft", "known_error": "In our tests on 21 metals, its reflectance near 633 nm missed the measured one by 4 percentage points in the median, but by 19 to 28 in copper, TiN and AuAl₂, and in an earlier test by 38 in VN."}, "notes": ["The spectrum is that of independent particles, without local fields or spin–orbit coupling. The free electrons' damping isn't calculated, but taken as 0.1 eV. The transitions between bands are smeared by 0.1 eV, and their lifetimes, which would smooth peaks and dips, are left out.", "A reflectance is a flat surface's at normal incidence, and the colour is that of its mirror reflection in daylight. They and ε are means over polarisations. The film is free-standing and has that mean ε, and the sunlight is AM1.5G. The sphere is far smaller than the wavelength, and a value for a range is a mean over photon energy.", "These are the figures of the magnetic order that is given, and can change much with that order. The plasma energy and colour can be far off if the moments are false.", "The lowest plasmon is taken as the first energy at which ε₁ rises through zero with an ε₂ under 2, or under 5 if that zero is sharp. The strongest peak of energy loss can lie far higher. Over 8 eV ε₁ often grazes zero, so the plasmon can be many eV wide, and another zero could have counted. Its energy hasn't been tested against measurement.", "The remaining notes are on the crystal's structure and ground state.", "r²SCAN puts the magnetic metals Cr, Fe and Co too low in energy beside many of their compounds, so one that has been made can seem unstable, most of all where that element is among its competing phases.", "r²SCAN can give a metal moments that are too large, or that the real one lacks, and can choose the wrong order."], "values": {"unscreened_plasma_energy_of_free_electrons_eV": 1.69, "polarisation_of_plasmon_and_onset": "none, as they are those of the mean ε", "lowest_plasmon_eV": 17.54, "interband_onset_eV": null, "reflectance_percent": {"450 nm": 54, "550 nm": 53, "633 nm": 53, "650 nm": 53}, "permittivity_at_633_nm": {"ε1": 20, "ε2": 26}, "interband_ε2": {"0.5 eV": 7.3, "0.75 eV": 13, "1 eV": 17, "1.25 eV": 11, "1.5 eV": 13, "2 eV": 25, "3 eV": 23, "5 eV": 10}, "colour_CIELAB": {"L*": 78, "a*": -1, "b*": -1, "C*": 2}, "sunlight_absorbed_by_an_opaque_piece_percent": 50, "daylight_through_a_10_nm_film_percent": 16, "width_of_hyperbolic_range_eV": 0.0, "absorption_of_a_small_sphere_in_water_um2_per_um3": {"400 to 700 nm": 7.6, "700 to 1350 nm": 2.2}, "mean_interband_ε2_from_800_to_2500_nm": 12}, "structure": {"cell": {"a": 4.026, "c": 19.64}, "sites": [["Ti", "3a", 0, 0, 0], ["Ti", "3a", 0, 0, 0.4886], ["Co", "3a", 0, 0, 0.122], ["Co", "3a", 0, 0, 0.6168], ["Co", "3a", 0, 0, 0.8714], ["Ge", "3a", 0, 0, 0.249], ["Ge", "3a", 0, 0, 0.7421]], "relaxed_in": "r²SCAN", "starting_structure": "a guess, made by putting other elements into another crystal's structure, and relaxing or resizing it with learned potentials"}, "ground_state": {"method": "r²SCAN", "program": "dft", "energy_above_hull_meV_per_atom": 15, "magnetic_order": "ferromagnetic"}, "notes_on_the_results": {"notes": ["The mean ε₁ first rises through zero at 0.37 eV, but with an ε₂ of 18 that is too damped to count as a plasmon. The lowest zero that is sharp, or has little loss, is the plasmon at 17.54 eV.", "Up to 8 eV, the mean ε₂ of the transitions between bands has local peaks of 17 at 1.0 eV and 29 at 2.5 eV. It is already over 1 at 0.3 eV, the lowest energy that is looked at, so no onset is given. A clear window, in which it stays under 1 just above the plasmon, is looked for only where the plasmon lies under 5 eV.", "The absorption of a small sphere of it in water has no strong, clear peak between 0.5 and 5 eV, but rises to 53 μm² per μm³ by 5 eV. The sphere's plasmon needs ε₁ near −3.5 and a small ε₂.", "From 3.54 eV to 3.66 eV, ε₁ is negative for one polarisation and positive for another. But to count as hyperbolic it has to be larger in size than ε₂ in both, and no such range is 0.05 eV wide. Within that stretch it comes nearest at 3.60 eV, where ε is −1.1 + 22i across c and 1.1 + 21i along c."]}, "run_times": {"this_property": ["r²SCAN single point with independent-particle optics (7 atoms, 864 k-points, 108 bands, k·p interpolation between the k-points, spin-polarised): 2.8 min on 4 vCPUs (AMD EPYC)."]}}